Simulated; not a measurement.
{"formula": "TlCuThSe3", "space_group": "Cmcm", "property": "point defect", "of": {"defect": "Th vacancy"}, "method": {"name": "r²SCAN+rVV10 supercell at one k-point, searched from several starting structures in PBEsol, corrected for its size, and set against HSE06's band edges", "program": "VASP 6.6.1, with our DFT code for the band edges and the permittivity, and pydefect 0.10.1 for the correction"}, "notes": ["Charges from +2 to −4 were calculated, in a supercell of 48 atoms whose images lie 9.5 Å apart. There, at one mean-value k-point, away from Γ, VASP relaxed 41 defect structures with PBEsol, and then, with r²SCAN+rVV10, the best at each charge that the defect held. A relaxation stops, often at its first step in the second functional, once it is predicted to gain under 4 meV more in the first or 8 meV in the second, and that gain is counted. One that runs out of steps may have up to 50 meV left. The size correction (after Kumagai and Oba) uses a static permittivity of 15 to 21 by axis.", "The remaining notes are on the crystal's structure and ground state.", "r²SCAN+rVV10 puts Cu's and Ag's filled d levels too high, so such a compound's gap is typically 0.6 to 1.1 eV too narrow, and can close."], "caution": "Some of these results are doubtful; see the notes after them.", "values": {"host_band_gap_eV": 2.26, "stable_charges": [2, 0, -1, -2, -3, -4], "further_charges_may_be_stable": true, "transition_levels": [{"charges": "+2/0", "above_valence_band_eV": 0.08, "below_conduction_band_eV": 2.18}, {"charges": "0/-1", "above_valence_band_eV": null, "below_conduction_band_eV": null}, {"charges": "-1/-2", "above_valence_band_eV": null, "below_conduction_band_eV": null}, {"charges": "-2/-3", "above_valence_band_eV": null, "below_conduction_band_eV": null}, {"charges": "-3/-4", "above_valence_band_eV": 0.98, "below_conduction_band_eV": 1.27}], "formation_energy_with_fermi_level_at_valence_band_top_eV": {"+2": 2.47, "+1": 2.62, "0": 2.63, "-1": null, "-2": null, "-3": 4.4, "-4": 5.38}, "formation_energy_with_fermi_level_in_mid_gap_eV": 0.87, "growth_for_these_energies": {"favours_the_defect": "most", "chemical_potentials_from_elements_at_0_K_eV": {"Th": -5.93}, "in_equilibrium_with": ["solid TlCu₂Se₂ from the Materials Project", "solid Tl₄ThSe₄ from Alexandria", "solid Th₂Se₅ from the Materials Project"]}, "opposite_growth": {"chemical_potentials_from_elements_at_0_K_eV": {"Th": -4.23}, "in_equilibrium_with": ["elemental Cu", "solid ThSe₂ from the Materials Project", "solid Tl₂ThSe₃ from Alexandria"], "adds_to_formation_energy_eV": 1.69}, "unpaired_electrons": {"+2": 0, "0": 0, "-1": 3, "-2": 2, "-3": 1, "-4": 0}}, "structure": {"cell": {"a": 4.173, "b": 14.232, "c": 10.887}, "sites": [["Tl", "4c", 0, 0.2518, 0.25], ["Cu", "4c", 0, 0.5343, 0.25], ["Th", "4a", 0, 0, 0], ["Se", "4c", 0, 0.9328, 0.25], ["Se", "8f", 0, 0.367, 0.5664]], "relaxed_in": "r²SCAN+rVV10", "starting_structure": "a measured one from the Crystallography Open Database"}, "ground_state": {"method": "r²SCAN+rVV10", "program": "our DFT code", "energy_above_hull_meV_per_atom": 0, "magnetic_order": "none"}, "notes_on_the_results": {"notes": ["Aligned by the mean electrostatic potential, HSE06's valence-band top lies 0.33 eV below r²SCAN+rVV10's, and its conduction-band bottom 0.05 eV above r²SCAN+rVV10's, whose gap is 1.88 eV with the supercell's settings. These values leave out spin–orbit coupling, which narrows the ground state's gap by 0.02 eV. Unless it is said below, a deep level stays put while those edges move, so its depth changes by that edge's shift.", "The level (+2/0) takes more than one electron at once, but there the charge +1 lies 0.07 eV higher, so near that a negative U isn't shown. It isn't clear whether one of its orbitals shifts with a band edge from r²SCAN to HSE06, which leaves its level (−1/−2) and its level (−2/−3) unsettled.", "At a charge of −4, its 6 nearest Se (at first 2.90 Å away) move by up to 0.2 Å outwards and 0.2 Å inwards, and its 4 nearest Cu (at first 3.46 Å away) move about 0.05 Å outwards. At a charge of −3, with one unpaired electron and 58% of the atoms' spin on four Cu and four Se, its 6 nearest Se (at first 2.90 Å away) move by up to 0.2 Å outwards and 0.2 Å inwards, and its 4 nearest Cu (at first 3.46 Å away) move about 0.05 Å outwards. At a charge of −2, with two unpaired electrons and 60% of the atoms' spin on four Se and four Cu, its 6 nearest Se (at first 2.90 Å away) move by up to 0.2 Å outwards and 0.3 Å inwards, and its 4 nearest Cu (at first 3.46 Å away) move about 0.05 Å outwards. At a charge of −1, with three unpaired electrons, its 6 nearest Se (at first 2.90 Å away) move by up to 0.2 Å outwards and 0.3 Å inwards, and its 4 nearest Cu (at first 3.46 Å away) move by under 0.05 Å on average. At a charge of 0, one Se atom nearby moves 1.8 Å towards the site, and then has 1 Se at 2.37 Å and 1 Cu at 2.40 Å.", "The following capture's numbers are only for information, and aren't settled, since its level may in truth be shallow. At a charge of −3 the defect can capture an electron from the conduction-band bottom, which frees 1.27 eV. The atoms then move, by 1.6 amu^½ Å in mass-weighted distance, and give 0.21 eV to phonons, so the emission peaks at 1.06 eV. Of that relaxation, 0.16 eV is the correction for the cell's size, mostly for the ions' polarisation beyond it. The motion and its forces are only those within the cell. They relax too little within the cell for the phonons' energy to be told from noise, but by a classical estimate the band is 0.25 eV wide at half its height at 300 K. As it came, that energy is 19 meV, for a Huang–Rhys factor of 11.3, which is only for information. The two states' parabolas cross 1.3 eV up, which is the classical barrier to capture without light. Any error in HSE06's gap passes into these energies.", "At a charge of −2 or above, the vacancy's holes can bond the anions around it in many ways. So further starting structures brought those anions together, or moved one towards the empty site. The most promising new structures, if any, were also relaxed in r²SCAN+rVV10, and count where it finds them clearly lower. A still lower one isn't ruled out. Much of the conduction-band bottom lies on Th, whose 5f levels r²SCAN+rVV10 misplaces, so the defect's levels are less sure than usual. That near the valence-band top, and at so high a charge, (+2/0) may not lie in the gap at all, given the error of the correction for the cell's size.", "These numbers aren't settled, and are only for information. With the Fermi level at the valence-band top, the formation energy came out at 3.06 eV at a charge of −1 and 3.60 eV at −2. Counted from the valence-band top, the runs put the level (0/−1) at 0.43 eV, the level (−1/−2) at 0.54 eV and the level (−2/−3) at 0.80 eV.", "With the Fermi level less than 0.91 eV below the conduction-band bottom its energy is below zero, so it would form until it had pushed the Fermi level back.", "The size correction reaches 2.6 eV, so the energy at a charge of −3 and −4 is less sure. The level (+2/0) lies inside r²SCAN's own valence band, and would leave the gap if it moved with that edge to HSE06's. The depth of the level (−3/−4) is nearly all the valence-band top's move to HSE06's and the size correction, so it may in truth be shallow. Its structure at a charge of +2 isn't described here, and may differ by bonds that are broken or made. Each charge's spin was chosen at a k-point that splits degenerate levels, and in PBEsol unless another came close there, so a higher one may be the true one. Only the nearest neighbours are listed, so longer bonds may be left out."], "on_the_method": {"known_error": "This sort of defect wasn't checked systematically, but donors' levels deeper than 0.1 eV were 0.4 eV from measured ones on average, and anion vacancies' 0.6 eV; formation energies were 0.5 eV off for Schottky and Frenkel pairs, nearly all in halides, and a like calculation of neutral oxygen vacancies was 0.8 eV off."}}, "run_times": {"this_property": ["Our DFT code, r²SCAN single point, 2 runs (12 atoms): 15 s (48 k-points) and 26 s (144 k-points) on 4 vCPUs (AMD EPYC).", "Our DFT code, r²SCAN single point with band energies (12 atoms, 48 k-points, bands at 52 k-points): 11 s on 16 vCPUs (AMD EPYC).", "Our DFT code, r²SCAN single point with band energies (12 atoms, 48 k-points, bands at 16 k-points): 23 s on 4 vCPUs (AMD EPYC).", "Our DFT code, HSE06 single point with band energies (12 atoms, 48 k-points, bands at 2 k-points): 3.6 min on 16 vCPUs (Intel Xeon).", "Our DFT code, r²SCAN single point with band energies (12 atoms, 81 k-points, bands at 4 k-points): 17 s on 4 vCPUs (Intel Xeon).", "Our DFT code, r²SCAN DFPT Γ-point phonons, permittivity and Born charges with their ground state (12 atoms, 81 k-points, further k-points of its own for the field's response): 50 s on 16 vCPUs (AMD EPYC).", "pydefect, finite-size charge corrections, 50 runs: 1 to 4 s each on 4 vCPUs, summing to 2.1 min.", "Its runs, timed or not, include those on the perfect crystal, and any on an element, but not those behind its hull of competing phases."]}}